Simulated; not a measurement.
{"formula": "ScRhSn", "space_group": "P6_3/mmc", "property": "plasma frequency and Fermi velocity", "method": {"name": "r²SCAN", "program": "The DFT code and BoltzTraP2 26.3.1", "known_error": "In our tests on 28 metals, its plasma frequencies missed the measured ones by 13% in the median and were mostly too high, most of all in the magnets Fe and FeSn, at 1.7 and 2.6 times the measured."}, "notes": ["BoltzTraP2 interpolated the bands from 144 irreducible k-points. The sums over the Fermi surface are at 300 K, without spin–orbit coupling. The plasma frequency is Drude's, unscreened. All electrons are taken to have one mean free path λ, which isn't calculated. Correlations that make electrons heavier are left out."], "structure": {"cell": {"a": 4.594, "c": 6.064}, "sites": [["Sc", "2a", 0, 0, 0], ["Rh", "2c", "1/3", "2/3", 0.25], ["Sn", "2d", "1/3", "2/3", 0.75]], "relaxed_in": "r²SCAN", "starting_structure": "a calculated one from the Alexandria database"}, "values": {"plasma_frequency_eV": 4.98, "rms_fermi_velocity_1e5_m_per_s": 6.53, "resistivity_times_mean_free_path_1e-16_ohm_m2": 13.2, "lowest_plasma_frequency_eV": 4.39, "highest_plasma_frequency_eV": 5.98, "resistivity_times_mean_free_path_along_best_axis_1e-16_ohm_m2": 9.03, "resistivity_times_mean_free_path_along_worst_axis_1e-16_ohm_m2": 17.1}, "ground_state": {"method": "r²SCAN", "program": "dft", "energy_above_hull_meV_per_atom": 38, "magnetic_order": "none"}, "notes_on_the_results": {"notes": ["The plasma frequency is 4.39 eV in the ab plane and 5.98 along c, with a root mean square of 4.98. On their own k-mesh, these sums have 0.41 states per eV and atom at the Fermi level.", "The resistivity times λ is 17.1 × 10⁻¹⁶ Ω m² in the ab plane and 9.03 along c, with a harmonic mean of 13.2.", "The remaining notes are on the crystal's structure and ground state.", "Another structure of this formula, one built by analogy with a form of LuRhSn, in space group P-62m, lies 38 meV per atom below the crystal."]}, "run_times": {"this_property": ["r²SCAN single point with band energies, 2 runs (6 atoms, 567 k-points): 12 s (bands at 70 k-points) and 14 s (bands at 144 k-points) on 4 vCPUs (Intel Xeon).", "r²SCAN single point with band energies (6 atoms, 567 k-points, bands at 320 k-points): 6 s on 16 vCPUs (Intel Xeon).", "BoltzTraP2, band interpolation and Boltzmann transport, 2 runs (6 atoms, 6 bands): 8 s (144 irreducible k-points) and 9 s (70 irreducible k-points) on 4 vCPUs (AMD EPYC).", "Together these used 4.5 vCPU-minutes."]}}